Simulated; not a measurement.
{"formula": "CeIrSb", "space_group": "Pnma", "property": "magnetic ground state among collinear orders", "method": {"name": "r²SCAN", "program": "dft", "known_error": "On compounds of Ce, Yb and the actinides in our tests, it told rightly whether a magnet has a net moment or is an antiferromagnet in 29 of 41, and gave moments to 30 of 43 that have no magnetic order."}, "notes": ["The moments are spins alone, and a site's is that within a sphere whose radius is about 0.4 of its atom's shortest bond.", "The values with spin–orbit coupling rest on a further run, with no atom moved and the spins started along c. All the others leave it out. A small change in Ce's spin doesn't show that the coupling matters little.", "r²SCAN leaves the 4f electron of trivalent Ce at the Fermi level, which can make an insulator a metal. A partly filled 4f shell has several states in r²SCAN, and a calculation can end in one that is up to 0.1 eV per atom above the lowest.", "r²SCAN can give a metal moments that are too large, or that the real one lacks, and can choose the wrong order.", "The moment on Ce is the spin alone, without the orbital moment, which opposes the spin and is usually larger."], "caution": "Some of these results are doubtful; see the notes after them.", "values": {"magnetic_order": "antiferromagnetic", "kind_of_order_is_decided_in_this_method": true, "net_moment_μB_per_formula_unit": 0.0, "site_moments_μB": {"Ce": [0.79, -0.79]}, "with_spin_orbit": {"sizes_of_spin_moments_μB": {"Ce": 0.75}}, "without_it_on_the_same_k_points": {"sizes_of_spin_moments_μB": {"Ce": 0.8}}, "list_of_orders": [{"order": "the ground state's order (spins opposed in half of the Ce–Ce pairs at 3.80 Å, half at 3.84 Å and all at 4.60 Å)", "energy_meV_per_magnetic_atom": -6.3}, {"order": "spins opposed in none of the Ce–Ce pairs at 3.80 Å, half at 3.84 Å and all at 4.60 Å", "energy_meV_per_magnetic_atom": -6.1}, {"order": "spins opposed in half of the Ce–Ce pairs at 3.80 Å, none at 3.84 Å and none at 4.60 Å", "energy_meV_per_magnetic_atom": -6.0}, {"order": "spins opposed in all of the Ce–Ce pairs at 3.80 Å, half at 3.84 Å and all at 4.60 Å", "energy_meV_per_magnetic_atom": -5.9}, {"order": "parallel spins", "energy_meV_per_magnetic_atom": 0}]}, "structure": {"cell": {"a": 7.389, "b": 4.598, "c": 7.914}, "sites": [["Ce", "4c", 0.0147, 0.25, 0.1942], ["Ir", "4c", 0.2897, 0.25, 0.9132], ["Sb", "4c", 0.1758, 0.25, 0.5875]], "relaxed_in": "r²SCAN", "starting_structure": "a calculated one from the Materials Project"}, "measured": ["Measurements find no magnetic order, down to 5 K, by antimony NMR, on a powder (Kawasaki et al., arXiv:cond-mat/0701582, 2007)."], "ground_state": {"method": "r²SCAN", "program": "dft", "energy_above_hull_meV_per_atom": 0}, "notes_on_the_results": {"notes": ["By their coarse meshes of k-points, the list's energies can be several meV off.", "Spins are opposed in half of the Ce–Ce pairs at 3.80 Å and in half at 3.84 Å. The spins form (110) layers 2.0 Å apart, two up and two down.", "This is the lowest state found from 12 collinear starts. The list's distances and energies, per Ce, are from rougher runs with fewer k-points, on the structure relaxed from parallel spins. With the full k-points, and relaxed only where that promised a gain, this state lies 6.1 meV per Ce below parallel spins. Relaxing this order promised next to no gain, so its structure is the one to which the parallel start relaxed. The list leaves out further states, from −3.1 up."]}}